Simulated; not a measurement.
{"formula": "Hf2FeCo2IrAl2", "space_group": "P-4m2", "property": "magnetic moments under pressure", "method": {"name": "r²SCAN, from cells of slightly less and more volume with the shape and atoms relaxed, at 0 K", "program": "dft", "known_error": "In our tests of r²SCAN on three strongly magnetic metals, the net moment's fall with pressure was within 12% of the measured one in two of them, but three times too small in YFe₂, and in 29 crystals whose d ln m/d ln V was 1 or more, another meta-GGA found no magnetic order in half, and typically differed by a factor of two in the rest."}, "notes": ["The values leave out spin–orbit coupling.", "The remaining notes are on the crystal's structure and ground state.", "r²SCAN puts the magnetic metals Cr, Fe and Co too low in energy beside many of their compounds, so one that has been made can seem unstable, most of all where that element is among its competing phases.", "r²SCAN can give a metal moments that are too large, or that the real one lacks, and can choose the wrong order."], "caution": "The crystal's structure or ground state is in some doubt; see the notes after the results.", "structure": {"cell": {"a": 4.299, "c": 6.139}, "sites": [["Hf", "2g", 0, 0.5, 0.2404], ["Fe", "1a", 0, 0, 0], ["Co", "1b", 0.5, 0.5, 0], ["Co", "1d", 0, 0, 0.5], ["Ir", "1c", 0.5, 0.5, 0.5], ["Al", "2g", 0, 0.5, 0.7554]], "relaxed_in": "r²SCAN", "starting_structure": "a calculated one from the Open Quantum Materials Database"}, "values": {"log_moment_slope_with_log_volume": 3.34, "hydrostatic_bulk_modulus_GPa": 170}, "ground_state": {"method": "r²SCAN", "program": "dft", "energy_above_hull_meV_per_atom": 51, "magnetic_order": "antiferromagnetic", "kind_of_order_is_decided_in_this_method": false}, "notes_on_the_results": {"notes": ["With 2% less and more volume (steps of 0.02 in ln V), and the shape and atoms relaxed, in the same magnetic order, the pressure changes by +3.58 and −3.22 GPa, which is a bulk modulus of 170 GPa. Each 1% of volume changes a by 0.34% and c by 0.31%.", "The integral of the spin density's size, which is 0.54 μB per atom, changes by −6.53% when squeezed and by +6.82% when stretched, so d ln m/d ln V is 3.34.", "The remaining notes are on the crystal's structure and ground state.", "The magnetic order is undecided, since the lowest states are too close to rank with confidence.", "In its magnetic order, a distortion strains the crystal by up to 0.7%, which is averaged out in the structure that is given."]}, "run_times": {"this_property": ["r²SCAN relaxation in a fixed cell, 6 runs (16 atoms, 392 k-points, spin-polarised): from 93 s (3 steps) to 2.4 min (4 steps) on 16 vCPUs (AMD EPYC), summing to 12 min."]}}